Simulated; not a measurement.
{"film": "Pt", "face": "Pt(111)", "precursor": "Pt(acac)2", "co_reactants": ["Al(CH3)3"], "abbreviations": {"Hacac": "acetylacetone (enol), C5H8O2", "acac": "acetylacetonate, C5H7O2"}, "about": "A calculated cycle of thermal atomic layer deposition (ALD), in growth on one face of the film itself, so it says nothing of nucleation on another material. Its values are calculated, and use a measurement only where they say so. The precursor and the process may never have been tried, and volatility wasn't calculated. * marks an adsorbed species, (g) a gas and (s) a solid. Formulas show which atoms are joined, and no multiple bonds.", "caveat": "In rev-vdW-DF2's tests of this slab with Cl, CO and an adatom, a finer k-mesh than the energies' moved an energy of adsorption by up to 0.02 eV (1.5%), a wider cell (where the site was the same) by 0.03 eV (1.7%), and more held layers by 0.04 eV (2.7%), where the percentages are of those energies' mean size.", "series": ["Thermal ALD on Pt(111) with Al(CH3)3, in which the metal's precursor changes", "Thermal ALD on Pt(111) from Pt(acac)2, in which the co-reactant changes", "Thermal ALD from Pt(acac)2 and Al(CH3)3, in which the film or its face changes"], "conditions": "Pt(acac)2 at 10 Pa for 2 s, then Al(CH3)3 at 100 Pa for 10 s, each followed by 5 s in vacuum. Single Al(CH3)3 units are in equilibrium with larger molecules, which are taken to land as such units with no barrier.", "method": {"slab": "The slab was cut from the crystal at rev-vdW-DF2's lattice (a = 3.954 Å), and is 6.8 Å thick, with its lowest 50% of atoms held.", "dft": "Plane-wave PAW DFT in our DFT code. Each adsorbed fragment and each step was calculated alone on a slab about 11 to 14 Å wide. Learned potentials proposed poses and paths, and rev-vdW-DF2 gave the structures and the adsorbates' harmonic vibrations. r²SCAN+rVV10, optB88-vdW and RPBE are single points on those. optB88-vdW is close kin to rev-vdW-DF2, so their agreement shows little. RPBE has no dispersion, and can leave a molecule unbound on those structures, which acts as a false barrier to its landing, so its kinetics means little for bulky precursors.", "network": "The steps were listed by rule: the loss of each ligand, the scissions of small fragments, chosen transfers of H and of ligands, and the ways to volatile products. A step outside that list may be faster. A metal complex or silane that any of our cycles doses is taken only in the pose in which it lands, even where a step makes it on the face. Some have a form that is lower by 0.2 to about 2 eV, so such a step can be far too slow. A larger ligand breaks down only by the one or two routes that a rough search with the learned potential PET-MAD found easiest, and takes H in one order. That choice matters: for one Ru precursor, adding other cycles' carbon fragments cut the growth 7 to 600 times, and the precursor's own deposition thousands of times. The co-reactant by itself runs on all this cycle's steps, which depend on the precursor's ligands, so its own deposit, and whether growth counts as self-limited, can differ greatly between cycles on one face.", "rates": "Harmonic transition-state theory, on the adsorbates' own modes less a saddle's lowest, with those under 50 cm⁻¹ raised to that, and ideal gases with their full entropy. There's no tunnelling, and equivalent paths count once. Diffusion and a molecule's landing in its adsorbed state are assumed to have no barrier. An atom joins or leaves a solid, with no barrier, as a bare adatom. On a flat face a lone one usually lies well above the solid, so the last ligand may leave more easily at a real step or island. A metal atom can also do so with one of the face's O, as at a kink, and in a further run with one halogen. Either can give etching, which may or may not be real. Where DFT's layers of a compound film's own elements, or of Al or Zn, gather into islands, atoms also pass straight between those and the solids, which can speed etching as well as growth, though a step's values are a lone adatom's. Other atoms first have to leave theirs.", "simulation": "Our own mean-field rate equations, with 15 sites a nm² and nothing fitted to measurements, ran from the clean face for up to 100 cycles. Residues can go on building up for thousands, so even a growth that isn't marked as still changing may later fall, or stop. By-products never return, one with a metal, Si or B but no C or H leaves no faster than its vapour pressure in that functional allows (where it isn't also a reactant, and the calculated solids and 100 Pa of O2 can make it up; RPBE's is often many powers of ten above the others', and can give false etching), and the face keeps its structure. In a cycle, residues stay on top and block the face, and a solid that their chemical potentials favour is only noted. The precursor was also run by itself, on the steps that all its cycles on this face share, and once more with its metal's carbides, nitrides, oxides and phosphides free to grow and one atomic layer of the film within reach. Any carbon of its own can also become graphite, with no barrier, in a third such run, and in no other. In those three its own O, and its N except on a nitride, are crowded as its other fragments are. No other solid has a surface of its own, so the model can miss the growth of an oxide that ends a real window. The cycles ended sooner only where they repeated exactly, or were very slow to integrate. Any others are marked as still changing if their deposit varied by over 5% plus 0.005 atoms a nm² in the last 30, unless they swing. A swing's mean can depend on the time steps. Bare foreign adatoms that are under 1e-20 a site name no solid, unless the face also holds islands of them, or bare carbon chains.", "crowding": "A fragment's binding weakens as in DFT's layers of it, or of one with the same two or more atoms other than H, and steeply beyond the densest, which a small cell can make too sharp for a large ligand. Any other, and NH3, is raised by the layer's spreading pressure times its van der Waals footprint, and if it's volatile by at most its binding. Any attraction in DFT's layers is left out, unless single atoms gather into islands. A gas with a calculated vapour pressure counts as volatile above 1e-4 Pa, a sharp switch that can itself start or stop the growth. Only this cycle's own layers lend their curves, so another cycle on this face may crowd the same fragment differently. A molecule that may lie on top of the layer takes almost no room, so one that evaporates slowly can pile up past a layer. A metal complex's saddle is raised as its reactants are, and any other by the mean of its two sides. There are no hydrogen bonds between unlike species, so NH3 and H2O are hindered too much. In 5678 of our rev-vdW-DF2 calculations of a fragment or a saddle in a layer of another, made after this rule was chosen, the mean rise was 0.52 eV, and 0.80 eV by this rule, whose mean error was 0.50 eV (77% of the rises' mean size). 40% of those layers were of O, CO, Cl or F, and 75% on pure metals. A full layer can jam, since a step's products need their whole size in it, which can give a false lack of growth. Growth can be very sensitive to those sizes: making one residue 7% smaller cut one cycle's a hundredfold, and giving fragments that differ only in H their own sizes, in place of one, moved some onsets by over 200 K, in several functionals alike. The model also assumes that H crowds only H, that bare metal atoms crowd only each other, that a co-reactant's own O, N, halogen, Si, B, Al or Zn species crowd only each other (but for O beside a halide or oxide precursor), and that all the rest crowd each other. In DFT's layers those groups do crowd each other. The assumption stands in for a real layer's defects and for reactions on top of it, so the groups' amounts can add up to more than a real face holds. One further run has a single group. Where a layer was calculated in two cells, and its lone fragment binds more strongly in the wider one than in the narrower, that gain is left out, as is any smaller repulsion."}, "checks_against_measurements": ["This model missed our pass mark against published processes (70% of each outcome right, and temperatures within 50 K, better than guessing their median and 75% in order). So did an earlier version, whose cases guided its changes. It ran at its own doses, on flat faces, and is fitted to no case, but wasn't built blind to any. Growth counted, self-limited or not, at any temperature that the paper tried, unless one foreign solid stayed favoured. The figures are rev-vdW-DF2's. Its new cases are too few for a pass. Of 6 processes that grew the metal, it grew it in 3, but all of those are just old cases with one more dose. In 6 that grew an oxide or a nitride, it grew no metal, but nothing else either. For 7 precursors, its temperatures of decomposition were a mean 219 K from the published ones (42% of the absolute temperature; +162 K with its sign), or 120 K (23%; +40 K) if their carbon can become graphite, against 85 K for guessing their median. Many of the published ones are only upper bounds, and one is disputed. On the old cases, which are no test of the changes, it grew the metal in 19 of the 24 that did (RPBE in 4, and rev-vdW-DF2 in 2 if every adsorbate crowds every other), and wrongly in 3 of the 11 that didn't. It was off by 78 K (16%; +58 K) in 18 lowest reported temperatures of growth, against 47 K for guessing, and by 267 K (50%; +255 K) in 8 of decomposition, or 126 K (24%; +37 K) with graphite, against 86 K. Temperatures outside 50 to 650 °C count as those ends, and without graphite 9 of the 15 precursors didn't decompose below 650 °C. Most of the processes that grew the metal burn the ligands of Ru, Rh or Ir, and none confirms the model's growth from a chloride, or of a silicide or an aluminide.", "The model also missed our pass mark on published processes for Co, Cu, Ni, Pt, W and four nitrides, with no silicide or aluminide among them. They were listed beforehand, but the model was then changed after runs on closely related cycles, and a few weren't calculated. In rev-vdW-DF2 it grew the metal in 13 of 15 that did (7 if every adsorbate crowds every other, and 4 in RPBE), though two of those were only a Cu precursor's own decomposition. The count stayed at 13 until more of nitrogen's steps were added, which made it 14, but that came after these results had been seen, so the gain is no test. It grew the metal in just 2 of 12 more that had been set aside as poorer tests. It grew a conducting nitride in 2 of 10 that did, and only from 450 °C. Of 28 that gave an oxide, another nitride or nothing, it wrongly grew the conductor in 11 (4 with that crowding), and nothing in 14. With O₂ or O₃ as the only co-reactant, all 12 processes of Co, Cu, Ni and W really gave oxides, but it gave the metal in 7. It was off by a mean 122 K (23% of the absolute temperature; +89 K with its sign) in 11 lowest reported temperatures of growth, most of all on the nitrides, against 79 K for guessing their median. In 11 temperatures of decomposition, many only bounds and none on Cu or Ni, it was off by 264 K (51%; +264 K), or 135 K (26%; +84 K) with graphite, against 66 K. Those figures count as 650 °C the 2 that didn't grow below that, and the 7 that didn't decompose (1 with graphite).", "Against the tabulated enthalpies of 26 whole reactions of 12 precursors (halides, carbonyls and RuO₄), for each molecule of precursor, the mean absolute error was 1.57 eV (47% of the mean size) in rev-vdW-DF2, 1.59 (47%) in r²SCAN+rVV10, 1.94 (57%) in optB88-vdW and 1.76 (52%) in RPBE. Every one was too far uphill in every method, so the methods' spread doesn't show this error. VASP repeated three of them in all but RPBE, and was a further 0.05 to 0.36 eV uphill (2% to 13% of the error). In rev-vdW-DF2, 93 differences between them of over 0.3 eV (5.1 on average) were 15% off, and 95% had the right sign. So rev-vdW-DF2 missed our pass mark (0.5 eV and 15%). For 3 that burn two precursors' ligands, the mean absolute error was 5.53 eV (8.9% of the mean size) in rev-vdW-DF2, 4.46 (7.1%) in r²SCAN+rVV10, 5.67 (9.1%) in optB88-vdW and 4.88 (7.8%) in RPBE. So rev-vdW-DF2 missed our pass mark (the same).", "Against 15 barriers of small molecules on Ru, Rh, Ir and NiAl, derived from measurements (three are those of functionals that match molecular beams, one of them RPBE), the mean absolute error was 0.41 eV (46% of the mean size) in rev-vdW-DF2, 0.50 (55%) in r²SCAN+rVV10, 0.35 (39%) in optB88-vdW and 0.16 (18%) in RPBE. On average rev-vdW-DF2 put the 7 from the gas 0.56 eV (77%) too low, the 5 splittings on the surface 0.29 eV (31%) too low and the 3 recombinations 0.28 eV (22%) too high. In rev-vdW-DF2, 29 differences between them of over 0.2 eV (0.87 on average) were 58% off, and 86% had the right sign. So rev-vdW-DF2 missed our pass mark (0.2 eV and 25%, with differences under 50% off and 85% right in sign). RPBE met it. Trends between faces are barely tested. No measured case had a halogen, a precursor or a large ligand, or was on Mo or a silicide.", "Against 9 binding energies of H, O and small molecules on Ru, Rh and Ir, derived from measurements, the mean absolute error was 0.33 eV (29% of the mean size) in rev-vdW-DF2, 0.49 (43%) in r²SCAN+rVV10, 0.33 (29%) in optB88-vdW and 0.29 (25%) in RPBE. In rev-vdW-DF2, all of them were too strong. RPBE's error is mostly that of NH₃ and two alkanes, which it binds too weakly or not at all. In rev-vdW-DF2, 7 differences between them of over 0.2 eV (0.61 on average) were 25% off, and 100% had the right sign. So rev-vdW-DF2 missed our pass mark (0.2 eV and 25%, with differences under 50% off and 85% right in sign). Trends between faces are barely tested. No measured case had a halogen, a precursor or a large ligand, or was on Mo or a compound."], "this_network": {"fragments": 57, "steps": {"with a saddle": 78, "with no saddle on their lowest proposed path": 2, "with an estimated top": 1, "dropped, since a fragment of theirs falls apart by itself": 1, "left out for want of a value": 1}, "layers": 13, "left_out": ["CH3OH* → CH3* + OH*"]}, "how_steps_are_given": "Each functional's list is the reaction energy and the barrier (electronic, in eV), and log10 of the rate constant per second at 200, 300 and 400 °C. All are for the bare face, and count from reactants that lie apart, so crowding changes them. A rate is the constant times each reactant's coverage, and a landing's is for one site at its dose's pressure. The bonds and the prefactor are rev-vdW-DF2's, and the prefactor goes with the electronic barrier at 300 °C. The lists of fastest steps rank only scissions, chosen transfers and desorption, and not additions or most other reverse steps, which may be faster.", "cycle": {"simulation": "rev-vdW-DF2's at 400 °C", "outcome": "the cycles deposit an excess of the co-reactant's metal, with solid C favoured; the co-reactant by itself, from the clean face, goes on depositing its own metal", "route": "A closed route for one unit of film, which doesn't run at any useful rate. It's pieced together from the commonest steps in any of that simulation's cycles, with a preference for taking up a co-reactant and for ordinary by-products.", "net": {"reaction": "Pt(acac)2(g) + 2 Al(CH3)3(g) → Pt(s) + 2 Al(acac)(CH3)2(g) + 1/2 C2H4(g) + CH4(g)", "electronic energy, and free energy at 200, 300 and 400 °C with each gas at 1 bar, in eV": {"rev-vdW-DF2": [-5.75, -5.77, -5.78, -5.79], "r²SCAN+rVV10": [-6.05, -6.07, -6.09, -6.1], "optB88-vdW": [-5.78, -5.8, -5.81, -5.82], "RPBE": [-5.18, -5.2, -5.21, -5.22]}, "agreement": "The functionals agree on the sign at 300 °C, where they differ by up to 0.88 eV, or 15% of its mean size.", "by_other_methods": {"about": "Enthalpy at 298 K, partly from measurement. The gases and the solid's free atoms are in each method, in Gaussians, with rev-vdW-DF2's vibrations. The atoms condense by their elements' measured enthalpies of sublimation (CRC Handbook, 2000), and a compound forms from its elements in rev-vdW-DF2. It has no spin–orbit coupling, whose lowering of a heavy atom would put deposition further downhill. No rate or simulation uses it. Against the tabulated enthalpies of 12 reductions of gaseous halides and oxides by H₂, the mean absolute error was 0.46 eV (20% of the mean size) in ωB97M-V, 0.55 (23%) in ωB97M(2) and 0.35 (15%) in CCSD(T). So ωB97M-V missed our pass mark (0.5 eV and 15%). On the 26 reactions by which the slabs' methods were checked, the mean absolute error was 0.72 eV (21% of the mean size) in ωB97M-V, 0.85 (25%) in ωB97M(2) and 0.32 (9.4%) in CCSD(T). On the 3 that burn ligands, the mean absolute error was 1.68 eV (2.7% of the mean size) in ωB97M-V, 1.68 (2.7%) in ωB97M(2) and 0.32 (2.1%) in CCSD(T) (on the 1 that gave a value). No scored case had Rh or Ir.", "enthalpy_at_25_°C_eV": {"CCSD(T)": -6.14, "ωB97M-V": -6.38, "ωB97M(2)": -5.9}}}, "doses": [{"dose": "Pt(acac)2", "sum": "Pt(acac)2(g) + 4 Al(CH3)* → Pt(s) + 2 Al(acac)(CH3)2(g) + 2 Al*", "steps": [{"step": "Pt(acac)2(g) → Pt(acac)2*", "rev-vdW-DF2": [-2.47, 0.0, 3.6, 3.6, 3.5], "r²SCAN+rVV10": [-3.2, 0.0, 3.6, 3.6, 3.5], "optB88-vdW": [-2.62, 0.0, 3.6, 3.6, 3.5], "RPBE": [0.64, 0.64, -11.1, -9.8, -8.8]}, {"step": "Pt(acac)2* → Pt(acac)* + acac*", "note": "Its top is the highest of several saddles.", "rev-vdW-DF2": [0.47, 1.03, 4.3, 6.1, 7.5], "r²SCAN+rVV10": [0.54, 1.06, 3.9, 5.8, 7.2], "optB88-vdW": [0.58, 1.06, 4.0, 5.9, 7.3], "RPBE": [-0.31, 0.65, 8.4, 9.5, 10.3], "bonds_at_the_saddle": "Pt–O 3.32 Å", "log10_prefactor": 15.2}, {"step": "Pt(acac)* → Pt* + acac*", "rev-vdW-DF2": [0.57, 0.83, 4.2, 5.7, 6.7], "r²SCAN+rVV10": [0.36, 0.67, 5.9, 7.1, 7.9], "optB88-vdW": [0.7, 0.85, 3.9, 5.5, 6.5], "RPBE": [1.42, 1.49, -3.0, -0.4, 1.5], "bonds_at_the_saddle": "Pt–O 3.33 Å", "log10_prefactor": 12.9}, {"step": "Al(CH3)* → Al* + CH3*", "times": "2", "rev-vdW-DF2": [0.55, 1.13, 0.0, 2.0, 3.5], "r²SCAN+rVV10": [0.56, 1.14, -0.1, 2.0, 3.4], "optB88-vdW": [0.58, 1.19, -0.7, 1.5, 3.0], "RPBE": [0.92, 1.48, -3.8, -1.0, 0.9], "bonds_at_the_saddle": "Al–C 2.56 Å", "log10_prefactor": 12.0}, {"step": "Al(CH3)* + acac* + CH3* → Al(acac)(CH3)2*", "times": "2", "note": "In DFT further bonds parted beyond its top. No minimum was found for Al(CH3)2*, whose pieces stand for it.", "rev-vdW-DF2": [-0.09, 0.61, 6.4, 7.6, 8.4], "r²SCAN+rVV10": [-0.07, 0.68, 5.6, 6.9, 7.8], "optB88-vdW": [-0.18, 0.5, 7.5, 8.5, 9.2], "RPBE": [0.1, 0.53, 7.2, 8.2, 8.9], "bonds_at_the_saddle": "Al–O 3.56 Å", "log10_prefactor": 12.9}, {"step": "Al(acac)(CH3)2* → Al(acac)(CH3)2(g)", "times": "2", "rev-vdW-DF2": [1.74, 1.74, 1.9, 5.0, 7.2], "r²SCAN+rVV10": [2.32, 2.32, -4.3, -0.1, 2.9], "optB88-vdW": [1.72, 1.72, 2.1, 5.2, 7.4], "RPBE": [-0.63, 0.0, 13.0, 13.1, 13.1], "log10_prefactor": 20.4}, {"step": "Pt* → Pt(s)", "reaction_energy_eV": {"rev-vdW-DF2": -1.16, "r²SCAN+rVV10": -1.13, "optB88-vdW": -1.11, "RPBE": -1.03}}]}, {"dose": "Al(CH3)3", "sum": "2 Al(CH3)3(g) + 2 Al* → 4 Al(CH3)* + 1/2 C2H4(g) + CH4(g)", "steps": [{"step": "Al(CH3)3(g) → Al(CH3)3*", "times": "2", "rev-vdW-DF2": [-2.73, 0.0, 5.0, 4.9, 4.9], "r²SCAN+rVV10": [-3.23, 0.0, 5.0, 4.9, 4.9], "optB88-vdW": [-2.68, 0.0, 5.0, 4.9, 4.9], "RPBE": [-1.35, 0.0, 5.0, 4.9, 4.9]}, {"step": "Al(CH3)3* → Al(CH3)* + 2 CH3*", "times": "2", "note": "In DFT further bonds parted beyond its top. No minimum was found for Al(CH3)2*, whose pieces stand for it.", "rev-vdW-DF2": [-0.91, 0.05, 12.0, 12.1, 12.2], "r²SCAN+rVV10": [-0.88, 0.07, 11.9, 12.0, 12.1], "optB88-vdW": [-0.94, 0.04, 12.1, 12.2, 12.3], "RPBE": [-1.05, 0.05, 12.1, 12.2, 12.2], "bonds_at_the_saddle": "Al–C 2.92 Å", "log10_prefactor": 12.6}, {"step": "CH3* → CH2* + H*", "rev-vdW-DF2": [0.09, 0.7, 5.6, 6.7, 7.5], "r²SCAN+rVV10": [-0.02, 0.63, 6.4, 7.3, 8.0], "optB88-vdW": [0.22, 0.83, 4.2, 5.6, 6.5], "RPBE": [0.28, 0.88, 3.7, 5.2, 6.2], "bonds_at_the_saddle": "C–H 1.54 Å", "log10_prefactor": 12.9}, {"step": "CH2* → CH* + H*", "rev-vdW-DF2": [-0.62, 0.18, 12.1, 12.3, 12.4], "r²SCAN+rVV10": [-0.77, 0.08, 13.0, 13.1, 13.1], "optB88-vdW": [-0.5, 0.28, 11.0, 11.3, 11.6], "RPBE": [-0.52, 0.27, 11.2, 11.5, 11.7], "bonds_at_the_saddle": "C–H 1.35 Å", "log10_prefactor": 13.9}, {"step": "2 CH* → C2H2*", "times": "1/2", "note": "Its lowest proposed path had no saddle. Any further barrier is the height of a pose on that path over the lowest one.", "rev-vdW-DF2": [0.65, 1.58, -3.9, -0.9, 1.2], "r²SCAN+rVV10": [0.79, 1.68, -5.0, -1.8, 0.4], "optB88-vdW": [0.61, 1.58, -3.9, -0.9, 1.2], "RPBE": [0.66, 1.61, -4.2, -1.2, 0.9], "log10_prefactor": 13.0}, {"step": "C2H2* + H* → CH2CH*", "times": "1/2", "rev-vdW-DF2": [0.02, 0.79, 4.2, 5.7, 6.8], "r²SCAN+rVV10": [0.15, 0.85, 3.6, 5.2, 6.4], "optB88-vdW": [-0.09, 0.79, 4.2, 5.7, 6.8], "RPBE": [-0.11, 0.78, 4.3, 5.8, 6.9], "bonds_at_the_saddle": "C–H 1.45 Å", "log10_prefactor": 12.7}, {"step": "CH2CH* + H* → C2H4*", "times": "1/2", "rev-vdW-DF2": [-0.05, 0.66, 5.5, 6.9, 7.8], "r²SCAN+rVV10": [0.07, 0.7, 5.1, 6.5, 7.5], "optB88-vdW": [-0.18, 0.66, 5.6, 6.9, 7.8], "RPBE": [-0.21, 0.66, 5.5, 6.9, 7.8], "bonds_at_the_saddle": "C–H 1.53 Å", "log10_prefactor": 12.6}, {"step": "C2H4* → C2H4(g)", "times": "1/2", "rev-vdW-DF2": [1.49, 1.49, 1.7, 4.3, 6.1], "r²SCAN+rVV10": [1.76, 1.76, -1.2, 1.9, 4.1], "optB88-vdW": [1.46, 1.46, 2.1, 4.6, 6.4], "RPBE": [0.72, 0.72, 10.0, 11.2, 12.0], "log10_prefactor": 17.5}, {"step": "Al(CH3)* + H* → Al* + CH4*", "rev-vdW-DF2": [0.68, 1.47, -3.5, -0.8, 1.2], "r²SCAN+rVV10": [0.86, 1.55, -4.3, -1.4, 0.6], "optB88-vdW": [0.61, 1.5, -3.8, -1.0, 1.0], "RPBE": [0.7, 1.58, -4.7, -1.7, 0.4], "bonds_at_the_saddle": "Al–C 2.12 Å, C–H 1.44 Å", "log10_prefactor": 12.2}, {"step": "Al* + CH3* → Al(CH3)*", "times": "3", "rev-vdW-DF2": [-0.55, 0.58, 6.4, 7.4, 8.1], "r²SCAN+rVV10": [-0.56, 0.58, 6.4, 7.5, 8.2], "optB88-vdW": [-0.58, 0.61, 6.1, 7.2, 7.9], "RPBE": [-0.92, 0.56, 6.6, 7.6, 8.3], "bonds_at_the_saddle": "Al–C 2.56 Å", "log10_prefactor": 12.5}, {"step": "CH4* → CH4(g)", "rev-vdW-DF2": [0.15, 0.15, 11.4, 11.5, 11.6], "r²SCAN+rVV10": [0.21, 0.21, 10.8, 11.0, 11.1], "optB88-vdW": [0.19, 0.19, 11.0, 11.1, 11.2], "RPBE": [-0.11, 0.0, 13.0, 13.1, 13.1], "log10_prefactor": 12.9}]}]}, "competing_reactions": {"fastest_steps_of_each_reactant_and_ligand": {"Pt(acac)2*": [{"step": "Pt(acac)2* → Pt(CH3C(O)CHC(CH2)O)(acac)* + H*", "rev-vdW-DF2": [-0.35, 0.69, 6.0, 7.0, 7.7], "r²SCAN+rVV10": [-0.57, 0.59, 7.0, 7.9, 8.5], "optB88-vdW": [-0.18, 0.86, 4.1, 5.5, 6.5], "RPBE": [0.06, 1.07, 1.9, 3.7, 4.9], "bonds_at_the_saddle": "C–H 1.46 Å", "log10_prefactor": 13.1}, {"step": "Pt(acac)2* → Pt(acac)* + acac*", "values": "as above"}, {"step": "Pt(acac)2* + H* → Pt(acac)* + Hacac*", "note": "Its top is the highest of several saddles.", "rev-vdW-DF2": [0.18, -1.5, 0.9, 2.6], "r²SCAN+rVV10": [0.35, 1.47, -2.9, -0.3, 1.6], "optB88-vdW": [0.24, 1.39, -2.1, 0.4, 2.2], "RPBE": [-0.61, 1.58, -4.1, -1.2, 0.8], "bonds_at_the_saddle": "Pt–O 2.02 Å, O–H 1.28 Å", "log10_prefactor": 12.7}, {"step": "Pt(acac)2* → Pt(acac)2(g)", "rev-vdW-DF2": [2.47, 2.47, -5.4, -0.9, 2.2], "r²SCAN+rVV10": [3.2, 3.2, -13.3, -7.4, -3.3], "optB88-vdW": [2.62, 2.62, -7.1, -2.2, 1.1], "RPBE": [-0.64, 0.0, 13.0, 13.1, 13.1], "log10_prefactor": 20.8}], "Al(CH3)3*": [{"step": "Al(CH3)3* → Al(CH3)* + 2 CH3*", "values": "as above"}, {"step": "Al(CH3)3* → Al(CH3)3(g)", "rev-vdW-DF2": [2.73, 2.73, -9.2, -4.4, -1.0], "r²SCAN+rVV10": [3.23, 3.23, -14.6, -8.8, -4.8], "optB88-vdW": [2.68, 2.68, -8.7, -3.9, -0.6], "RPBE": [1.35, 1.35, 5.5, 7.7, 9.3], "log10_prefactor": 19.6}], "acac*": [{"step": "acac* → CH3C(O)CHC(CH2)O* + H*", "rev-vdW-DF2": [-0.26, 0.74, 6.9, 8.1, 8.9], "r²SCAN+rVV10": [-0.45, 0.66, 7.8, 8.8, 9.5], "optB88-vdW": [-0.17, 0.82, 6.1, 7.4, 8.3], "RPBE": [-0.11, 0.92, 5.0, 6.5, 7.5], "bonds_at_the_saddle": "C–H 1.43 Å", "log10_prefactor": 14.5}], "CH3*": [{"step": "CH3* → CH2* + H*", "values": "as above"}, {"step": "CH3* → CH3(g)", "rev-vdW-DF2": [2.28, 2.28, -7.2, -3.2, -0.5], "r²SCAN+rVV10": [2.24, 2.24, -6.8, -2.9, -0.2], "optB88-vdW": [2.25, 2.25, -6.9, -3.0, -0.3], "RPBE": [1.75, 1.75, -1.6, 1.4, 3.5], "log10_prefactor": 16.8}]}, "the_precursor_alone": {"about": "One dose and purge of the precursor on the clean face at 400 °C, in rev-vdW-DF2's simulation.", "gases_given_off_less_taken_up_per_nm2": {"H2(g)": 4.8, "CO(g)": 3.0, "Pt(acac)2(g)": -0.98, "Hacac(g)": 0.47, "C2H2(g)": 0.12}, "left_on_each_nm2": {"C*": 3.9, "C2*": 0.11}, "one_of_its_routes": "Pt(acac)2(g) → Pt(s) + 7/4 Hacac(g) + 1/2 CO(g) + 3/4 C*", "steps": [{"step": "Pt(acac)2(g) → Pt(acac)2*", "values": "as above"}, {"step": "Pt(acac)2* → Pt(CH3C(O)CHC(CH2)O)(acac)* + H*", "times": "1/4", "values": "as above"}, {"step": "Pt(CH3C(O)CHC(CH2)O)(acac)* → Pt(acac)* + CH3C(O)CHC(CH2)O*", "times": "1/4", "note": "Its top is the highest of several saddles.", "rev-vdW-DF2": [0.57, 1.1, 4.0, 6.0, 7.4], "r²SCAN+rVV10": [0.66, 1.15, 3.4, 5.5, 7.0], "optB88-vdW": [0.58, 1.09, 4.1, 6.1, 7.5], "RPBE": [-0.47, 0.61, 9.2, 10.3, 11.1], "bonds_at_the_saddle": "Pt–O 3.10 Å", "log10_prefactor": 15.7}, {"step": "Pt(acac)2* → Pt(acac)* + acac*", "times": "3/4", "values": "as above"}, {"step": "Pt(acac)* → Pt* + acac*", "values": "as above"}, {"step": "CH3C(O)CHC(CH2)O* → CH2C(O)CHC(CH2)O* + H*", "times": "1/4", "rev-vdW-DF2": [-0.08, 0.82, 5.0, 6.2, 7.1], "r²SCAN+rVV10": [-0.27, 0.74, 5.9, 7.0, 7.8], "optB88-vdW": [0.04, 0.94, 3.7, 5.2, 6.2], "RPBE": [0.34, 1.2, 0.9, 2.9, 4.3], "bonds_at_the_saddle": "C–H 1.45 Å", "log10_prefactor": 13.4}, {"step": "CH2C(O)CHC(CH2)O* → CH2C(O)CHC(CH)O* + H*", "times": "1/4", "rev-vdW-DF2": [0.14, 0.85, 5.7, 7.0, 8.0], "r²SCAN+rVV10": [0.17, 0.95, 4.7, 6.2, 7.4], "optB88-vdW": [0.23, 0.93, 4.9, 6.4, 7.5], "RPBE": [-0.01, 0.68, 7.5, 8.6, 9.4], "bonds_at_the_saddle": "C–H 1.53 Å", "log10_prefactor": 14.6}, {"step": "CH2C(O)CHC(CH)O* → CH2C(O)CHCO* + CH*", "times": "1/4", "rev-vdW-DF2": [-0.7, 0.82, 5.0, 6.4, 7.4], "r²SCAN+rVV10": [-0.83, 0.81, 5.1, 6.5, 7.5], "optB88-vdW": [-0.67, 0.91, 4.1, 5.6, 6.8], "RPBE": [-0.7, 0.93, 3.8, 5.4, 6.5], "bonds_at_the_saddle": "C–C 1.84 Å", "log10_prefactor": 13.6}, {"step": "CH2C(O)CHCO* → CH2C(CH)O* + CO*", "times": "1/4", "rev-vdW-DF2": [-0.48, 0.91, 5.0, 6.7, 7.9], "r²SCAN+rVV10": [-0.47, 1.04, 3.7, 5.6, 6.9], "optB88-vdW": [-0.45, 0.88, 5.4, 7.0, 8.1], "RPBE": [-0.73, 0.64, 7.9, 9.1, 9.9], "bonds_at_the_saddle": "C–C 2.17 Å", "log10_prefactor": 14.7}, {"step": "CH2C(CH)O* → CH2C(C)O* + H*", "times": "1/4", "rev-vdW-DF2": [-0.04, 0.49, 9.2, 9.9, 10.4], "r²SCAN+rVV10": [-0.17, 0.42, 10.0, 10.6, 11.0], "optB88-vdW": [0.06, 0.59, 8.1, 9.0, 9.6], "RPBE": [0.03, 0.58, 8.2, 9.1, 9.7], "bonds_at_the_saddle": "C–H 1.48 Å", "log10_prefactor": 14.2}, {"step": "CH2C(C)O* → CH2CO* + C*", "times": "1/4", "rev-vdW-DF2": [-0.34, 0.68, 6.0, 7.3, 8.1], "r²SCAN+rVV10": [-0.52, 0.62, 6.6, 7.7, 8.5], "optB88-vdW": [-0.31, 0.73, 5.4, 6.7, 7.7], "RPBE": [-0.22, 0.82, 4.5, 6.0, 7.1], "bonds_at_the_saddle": "C–C 1.99 Å", "log10_prefactor": 13.2}, {"step": "CH2CO* → CHCO* + H*", "times": "1/4", "rev-vdW-DF2": [-0.06, 0.71, 6.5, 7.6, 8.4], "r²SCAN+rVV10": [-0.18, 0.64, 7.2, 8.2, 8.9], "optB88-vdW": [0.07, 0.83, 5.2, 6.5, 7.5], "RPBE": [0.08, 0.85, 5.0, 6.4, 7.4], "bonds_at_the_saddle": "C–H 1.49 Å", "log10_prefactor": 13.8}, {"step": "CHCO* → CO* + CH*", "times": "1/4", "rev-vdW-DF2": [-1.0, 0.75, 6.0, 7.4, 8.3], "r²SCAN+rVV10": [-1.16, 0.69, 6.7, 7.9, 8.8], "optB88-vdW": [-0.95, 0.79, 5.6, 7.0, 8.0], "RPBE": [-0.95, 0.76, 5.9, 7.3, 8.2], "bonds_at_the_saddle": "C–C 1.87 Å", "log10_prefactor": 13.9}, {"step": "CO* → CO(g)", "times": "1/2", "rev-vdW-DF2": [1.92, 1.92, -3.7, -0.2, 2.2], "r²SCAN+rVV10": [2.15, 2.15, -6.1, -2.2, 0.5], "optB88-vdW": [1.82, 1.82, -2.6, 0.7, 2.9], "RPBE": [1.41, 1.41, 1.8, 4.3, 6.0], "log10_prefactor": 16.7}, {"step": "CH* → C* + H*", "times": "1/2", "rev-vdW-DF2": [0.46, 1.2, 1.6, 3.6, 5.1], "r²SCAN+rVV10": [0.29, 1.1, 2.6, 4.5, 5.8], "optB88-vdW": [0.55, 1.3, 0.5, 2.8, 4.4], "RPBE": [0.61, 1.36, -0.1, 2.2, 3.9], "bonds_at_the_saddle": "C–H 1.54 Å", "log10_prefactor": 14.2}, {"step": "acac* + H* → Hacac*", "times": "7/4", "rev-vdW-DF2": [-0.29, 0.36, 10.2, 10.9, 11.4], "r²SCAN+rVV10": [-0.18, 0.54, 8.2, 9.3, 10.0], "optB88-vdW": [-0.33, 0.27, 11.2, 11.7, 12.0], "RPBE": [-0.3, 0.14, 12.5, 12.8, 13.0], "bonds_at_the_saddle": "O–H 1.31 Å", "log10_prefactor": 14.0}, {"step": "Hacac* → Hacac(g)", "times": "7/4", "rev-vdW-DF2": [1.22, 1.22, 6.8, 8.9, 10.4], "r²SCAN+rVV10": [1.67, 1.67, 2.0, 5.0, 7.0], "optB88-vdW": [1.22, 1.22, 6.8, 8.9, 10.4], "RPBE": [-0.52, 0.0, 13.0, 13.1, 13.1], "log10_prefactor": 19.6}, {"step": "Pt* → Pt(s)", "values": "as above"}]}, "by_thermodynamics": {"about": "Each reactant's most favourable overall reaction by itself or with the film, whatever its rate, among the calculated solids and this network's gases, by rev-vdW-DF2's free energy at 300 °C.", "Pt(acac)2": {"reaction": "Pt(acac)2(g) → Pt(s) + 9/2 C(s) + 2 CO2(g) + 7/2 CH4(g)", "electronic energy, and free energy at 200, 300 and 400 °C with each gas at 1 bar, in eV": {"rev-vdW-DF2": [-3.86, -6.95, -7.52, -8.09], "r²SCAN+rVV10": [-3.88, -6.97, -7.55, -8.11], "optB88-vdW": [-3.83, -6.92, -7.5, -8.06], "RPBE": [-3.96, -7.05, -7.63, -8.19]}, "agreement": "The functionals agree on the sign at 300 °C, where they differ by up to 0.13 eV, or 2% of its mean size."}, "Al(CH3)3": {"reaction": "3 Pt(s) + Al(CH3)3(g) → Pt3Al(s) + 3/4 C(s) + 9/4 CH4(g)", "electronic energy, and free energy at 200, 300 and 400 °C with each gas at 1 bar, in eV": {"rev-vdW-DF2": [-4.06, -4.38, -4.45, -4.52], "r²SCAN+rVV10": [-4.21, -4.54, -4.61, -4.67], "optB88-vdW": [-3.91, -4.24, -4.31, -4.37], "RPBE": [-3.9, -4.23, -4.3, -4.36]}, "agreement": "The functionals agree on the sign at 300 °C, where they differ by up to 0.31 eV, or 7% of its mean size."}}, "decomposition_in_the_gas": {"method": "Single points in Gaussian bases in our DFT code, on PBE0-D3(BJ) structures, for the single steps that a search with the learned potential OrbMol-v2 found likeliest. Saddles have transition-state theory's rates, and bonds that break without one a ceiling, from rejoining at every collision. The rates are for 10 Pa of the vapour in 100 Pa of N2, and are forward ones alone, so less is lost where the products rejoin. Surfaces, chains and routes of several steps aren't counted, and can be far faster. Against 5 measured rates of silanes' and aluminium alkyls' eliminations at high pressure, the rates were off by a mean factor of 18.1 in ωB97M-V, 19.8 in PBE0-D3(BJ) and 86.0 in r²SCAN-D4. As free-energy barriers, in ωB97M-V, 8 differences between them of over 0.2 eV (0.68 on average) were 29% off, and 100% had the right sign. So ωB97M-V missed our pass mark (tenfold, with differences under 50% off and 85% right in sign). No transition metal's rate was checked, nor the slowing at low pressure. These rates aren't in the simulation.", "Pt(acac)2": {"fastest_at_400_°C": "Pt(acac)2 → Pt(acac)(CH3) + CH3C(O)CHCO", "log10 of a ceiling on the calculated channels' forward rate per second at 200, 300 and 400 °C": {"ωB97M-V": [-11.1, -5.2, -1.1], "PBE0-D3(BJ)": [-12.0, -6.0, -1.7], "r²SCAN-D4": [-11.6, -5.7, -1.6], "ωB97M(2)": [-12.4, -6.3, -2.0], "CCSD(T)": [-11.7, -5.7, -1.5]}}, "Al(CH3)3": {"fastest_at_400_°C": "Al(CH3)3 → Al(CH3)2 + CH3", "log10 of a ceiling on the calculated channels' forward rate per second at 200, 300 and 400 °C": {"ωB97M-V": [-21.6, -14.8, -9.9], "PBE0-D3(BJ)": [-18.9, -12.6, -8.1], "r²SCAN-D4": [-17.6, -11.4, -7.1], "ωB97M(2)": [-21.1, -14.3, -9.6], "CCSD(T)": [-20.3, -13.7, -9.0]}}}}, "simulated_growth": {"about": "Simulated every 25 °C. Growth is the metal's atoms a nm² in the last cycle, and counts from 0.15. It's unlimited, as in chemical vapour deposition, if it's over 30 or if a dose of the precursor by itself still deposits over a quarter as much after 200 to 1,900 s of it, on the shared steps, which lack any traps or routes that this cycle's add. That deposit may then still be changing, by tenfold or more. What one reactant deposits otherwise is named at about that share, and etching is a net loss of the metal. Such rates assume an endless supply of gas. Self-limited growth needn't be saturated, since the cycle may clear the residues that stop a reactant by itself. A window is where growth is self-limited, the metal's share of the deposit is within 9 at.% of the film's, the precursor doesn't go on depositing with its residues, and no foreign solid is named. One is named only if it's favoured at the end of every dose (in unlimited growth, of the precursor's), among the elements and the incomplete set of compounds, nearly all binary, that were calculated. The face also has to hold over one atom a nm² of each of its foreign elements, even if only in whole ligands, so a solid may be favoured within a window too. Of several, the one that gains most for each of its atoms is named, though another may be more stable. All four functionals put every checked deposition from a halide, a carbonyl or RuO4 too far uphill, by about half of its enthalpy's mean size, so a lack of growth, or etching, may be false even where they agree.", "doubt": "The precursor's carbon has no sink in the model's main runs, so any that stays shuts the face, and limits the growth by assumption. A lack of deposition by the precursor alone, or a window's upper end, is therefore no sign that it's stable. In the other limit, if its carbon can also become graphite with no barrier, which may be too easy, the precursor alone first goes on depositing at 175 °C in rev-vdW-DF2. Only bare C atoms and chains become graphite, so any other fragments can jam the face, and delay that by over 100 K. Near or below the simulated amounts of Al(CH3)*, DFT's layers rebuild the face or react, so their saturation is unsure, and a real face may go on reacting.", "rev-vdW-DF2": {"outcomes": {"50 to 150 °C": "no growth of Pt, with solid C favoured", "175 to 225 °C": "no growth of Pt, with solid C favoured; the co-reactant by itself, from the clean face, goes on depositing its own metal", "250 to 650 °C": "the cycles deposit an excess of the co-reactant's metal, with solid C favoured; the co-reactant by itself, from the clean face, goes on depositing its own metal"}, "°C": [100, 150, 200, 250, 300, 350, 400], "Pt in a cycle": [0, 0, 0, 0, 0, 0, 0], "Al in a cycle": [0, 0.045, 0.56, 1.3, 3.4, 9.5, 24], "Pt from the precursor alone, with no sink for its carbon": [0, 0, 0, 0, 0, 0.0062, 0.0076], "Pt from the precursor alone, if its residues can form solids, and its carbon graphite, with no barrier": [0, 0.097, 10, 140, 1400, 9400, 38000], "atoms from Al(CH3)3 alone, in one dose after a long exposure of the clean face": [0, 0.041, 0.55, 1.3, 3.3, 9.3, 24], "C left in broken ligands by its first dose": [14, 10, 8.2, 9.2, 8.1, 5.5, 4.2], "at_225_°C_where_the_cycles_give_no_growth": {"left_on_each_nm2": {"Al*": 15, "Al(CH3)*": 9.2, "CH2C*": 5.4}}}, "r²SCAN+rVV10": {"outcomes": {"50 to 175 °C": "no growth of Pt, with solid C favoured", "200 to 225 °C": "no growth of Pt, with solid C favoured; the co-reactant by itself, from the clean face, goes on depositing its own metal", "250 to 650 °C": "the cycles deposit an excess of the co-reactant's metal, with solid C favoured; the co-reactant by itself, from the clean face, goes on depositing its own metal"}, "°C": [100, 150, 200, 250, 300, 350, 400], "Pt in a cycle": [0, 0, 0, 0, 0, 0.01, 0.073], "Al in a cycle": [0, 0.024, 0.57, 1.4, 3.6, 9.9, 29], "Pt from the precursor alone, with no sink for its carbon": [0, 0, 0, 0, 0, 0.046, 0.16], "Pt from the precursor alone, if its residues can form solids, and its carbon graphite, with no barrier": [0, 0.28, 4.6, 66, 580, 3700, 17000], "atoms from Al(CH3)3 alone, in one dose after a long exposure of the clean face": [0, 0.019, 0.56, 1.4, 3.6, 9.8, 28], "still_changing_in_the_last_cycle": "450 to 500 °C", "C left in broken ligands by its first dose": [14, 14, 8.9, 11, 11, 9.6, 6.6], "at_225_°C_where_the_cycles_give_no_growth": {"left_on_each_nm2": {"Al*": 15, "Al(CH3)*": 9.3, "CH2C*": 5.4}}}, "optB88-vdW": {"outcomes": {"50 to 175 °C": "no growth of Pt, with solid C favoured", "200 to 250 °C": "no growth of Pt, with solid C favoured; the co-reactant by itself, from the clean face, goes on depositing its own metal", "275 to 325 °C": "the cycles deposit an excess of the co-reactant's metal, with solid C favoured; the co-reactant by itself, from the clean face, goes on depositing its own metal", "350 to 650 °C": "unlimited growth, off the film's composition, with solid C favoured; the co-reactant by itself, from the clean face, goes on depositing its own metal"}, "°C": [100, 150, 200, 250, 300, 350, 400], "Pt in a cycle": [0, 0, 0, 0, 0, 0.44, 1.3], "Al in a cycle": [0, 0.025, 0.4, 0.9, 2.0, 4.5, 9.4], "Pt from the precursor alone, with no sink for its carbon": [0, 0.0085, 0, 0, 0.048, 0.55, 1.2], "Pt from the precursor alone, if its residues can form solids, and its carbon graphite, with no barrier": [0, 0.018, 0.24, 39, 320, 6200, 60000], "atoms from Al(CH3)3 alone, in one dose after a long exposure of the clean face": [0, 0.018, 0.4, 0.88, 1.9, 4.4, 9.4], "still_changing_in_the_last_cycle": "450 to 475 °C", "C left in broken ligands by its first dose": [15, 14, 8.6, 9.8, 9.4, 6.2, 4.0], "at_250_°C_where_the_cycles_give_no_growth": {"left_on_each_nm2": {"Al*": 15, "Al(CH3)*": 8.9, "CH2C*": 5.3}, "most_limiting_step": "C2H2* → C2H2(g), in the dose and purge of Al(CH3)3. Its barrier on the bare face is 2.54 eV. Made ten times faster both ways, it raises the growth a few cycles later from 3.2e-06 to 0.00043, the most of 36 tried that pile up no residue. Over the last 20 of 200 more cycles the mean growth is 0.00043 with that haste, and 3.2e-06 without."}}, "RPBE": {"outcomes": {"50 to 200 °C": "no growth of Pt, with solid C favoured", "225 °C": "no growth of Pt, with solid PtAl favoured", "250 to 375 °C": "no growth of Pt, with solid PtAl favoured; the co-reactant by itself, from the clean face, goes on depositing its own metal", "400 to 650 °C": "the cycles deposit an excess of the co-reactant's metal, with solid PtAl favoured; the co-reactant by itself, from the clean face, goes on depositing its own metal"}, "°C": [100, 150, 200, 250, 300, 350, 400], "Pt in a cycle": [0, 0, 0, 0, 0, 0, 0], "Al in a cycle": [0, 0, 0, 0.36, 0.55, 0.77, 1.1], "Pt from the precursor alone, with no sink for its carbon": [0, 0, 0, 0, 0, 0, 0], "Pt from the precursor alone, if its residues can form solids, and its carbon graphite, with no barrier": [0, 0, 0, 0, 0, 0, 0], "atoms from Al(CH3)3 alone, in one dose after a long exposure of the clean face": [0, 0, 0, 0.36, 0.54, 0.77, 1.1], "still_changing_in_the_last_cycle": "225 °C", "C left in broken ligands by its first dose": [0, 0, 0, 0, 0, 0, 0], "at_375_°C_where_the_cycles_give_no_growth": {"left_on_each_nm2": {"Al*": 15, "Al(CH3)*": 6.6, "C*": 2.9}}}, "rev-vdW-DF2, if every adsorbate crowds every other": {"50 to 400 °C": "no growth of Pt, with solid C favoured", "425 to 650 °C": "no growth of Pt, with solid PtAl favoured"}}, "one_simulated_cycle": {"about": "Cycle 100 of rev-vdW-DF2's simulation at 400 °C, on each nm². Only the largest amounts are given.", "doses": [{"dose": "Pt(acac)2", "gases_given_off_less_taken_up": {"C2H2(g)": 0.14, "H2(g)": 0.13, "CO(g)": 0.019}, "left_after_its_purge": {"Al*": 15, "Al(CH3)*": 7.3, "C*": 3.9, "C2*": 0.14, "CHC*": 0.063}}, {"dose": "Al(CH3)3", "gases_given_off_less_taken_up": {"H2(g)": 72, "C2H2(g)": 36, "Al(CH3)3(g)": -24, "CH4(g)": 0.13, "C2H4(g)": 0.013}, "left_after_its_purge": {"Al*": 15, "Al(CH3)*": 7.5, "C*": 3.9, "C2*": 0.16, "CHC*": 0.11, "CH*": 0.053}}]}, "simulated_window_up_to_400_°C": {"rev-vdW-DF2": "none", "r²SCAN+rVV10": "none", "optB88-vdW": "none", "RPBE": "none", "agreement": "No functional has one.", "rev-vdW-DF2, if every adsorbate crowds every other": "none", "rev-vdW-DF2, if the steps whose tops weren't found have no barrier": "none"}}